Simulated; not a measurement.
{"material": "amorphous As₂₆Te₄₀Se₃₄", "nominal_atomic_percent": {"As": 26.0, "Se": 34.0, "Te": 40.0}, "how_its_cells_were_made": "A learned potential (a NEP) cooled 6 melts of about 100 atoms (starting temperature 1200 K) at 0.7 K/ps, under 0.3 GPa, and another, PET-MAD, annealed them. VASP, in r²SCAN+rVV10 without spin, then relaxed each glass's atoms and volume at 0 K. The melts were cooled under a load, which was chosen to bring six trial glasses near their measured densities. So fast a quench leaves more disorder than a real glass has, and the composition may really crystallise or unmix.", "cells": 6, "density": {"method": "The volume that VASP's r²SCAN+rVV10 gave after the learned potential's quench.", "known_error": "It was about 4% under the measured density in 32 chalcogenide glasses and films.", "g_per_cm3": 5.03}, "thermal_conductivity": {"method": "Calculated by the harmonic theory of Allen and Feldman, in r²SCAN+rVV10 without spin, by our plane-wave PAW DFT code. That relaxed each cell's atoms again at its volume, to 0.003 eV/Å, and found its force constants by perturbation theory, at 300 eV and Γ. They were interpolated to 4×4×4 wavevectors, with the long-ranged forces of the Born charges. Those forces are left out in cell 1, where the filled and empty levels at that k-point, which may be a defect's, lie within 0.5 eV, and the levels there are smeared by 0.05 eV. A mode's diffusivity sums its couplings to the others by the heat flux, and we gave that sum's delta function a Gaussian's standard deviation of 0.3 to 0.32 meV, which is four spacings of the lower half of the modes. The modes have Bose–Einstein statistics, and the structure is frozen at every temperature. Anharmonicity, the long free paths of sound waves, any electrons' heat and a film's interfaces are left out.", "known_error": "It usually reads low, and it failed its check on changes. For about 35 chalcogenide glasses and films at room temperature, it gave a median of about 0.75 of the measured value, and 0.6 to 1.15 for eight in ten. Most bulk selenides read about 0.7, as did Ge₂Sb₂Te₅, the best-measured film, while one laboratory's films and two Te-rich glasses mostly read high. It followed the changes among bulk Ge–Ga–Se glasses, but among like tellurides it did worse than assuming none. Other temperatures are unchecked, and many such glasses soften or crystallise below 600 K.", "numerical_tests": "In tests on about ten chalcogenide cells, another k-point moved the value at 300 K by up to 4%, and the recommended 500 eV by about 1% at most. Leaving out the Born charges' forces lowered it by 2 to 6%. VASP's force constants, with our own sum, gave 7% more in one cell. Twice the atoms moved GeSe₂'s by −1 ± 3%.", "cautions": ["Some of these results are doubtful; see the notes after them."], "at_300_k_w_per_m_k": 0.135, "its_standard_error_over_the_cells": 0.002, "by_cell_at_300_k_w_per_m_k": {"1": 0.135, "2": 0.135, "3": 0.136, "4": 0.125, "5": 0.138, "6": 0.14}, "thermal_diffusivity_at_300_k_mm2_per_s": 0.109, "by_temperature_w_per_m_k": {"100 K": 0.127, "150 K": 0.131, "200 K": 0.133, "250 K": 0.134, "300 K": 0.135, "400 K": 0.135, "500 K": 0.136, "600 K": 0.136}, "notes_on_the_results": {"cautions": ["In cells 1 and 6, some interpolated modes away from Γ are imaginary, and are left out.", "In cell 6, halving or doubling the Gaussian changes the value at 100 K by 11%."]}}, "minimum_thermal_conductivity": {"method": "Cahill and Pohl's formula, for comparison, with the speeds of sound from Voigt's averages of VASP's r²SCAN+rVV10 elastic constants. For those a learned potential proposed how the ions follow a strain.", "known_error": "It reads high. For about 35 chalcogenides, the value at 300 K was a median 1.3 times the measured one, and 1.1 to 2.1 for eight in ten. Such cells' Young's moduli average about 14% under the measured ones, so the speeds are probably a little low.", "longitudinal_and_transverse_speeds_km_per_s": [2.14, 1.13], "at_300_k_w_per_m_k": 0.24, "at_high_temperature_w_per_m_k": 0.24}, "thermodynamics": {"method": "Our harmonic sums over the same r²SCAN+rVV10 modes of our DFT code, at constant volume.", "known_error": "They weren't checked against measurements. They leave out anharmonicity, expansion, the glass transition and the configurational entropy.", "heat_capacity_j_per_g_k": {"100 K": 0.197, "150 K": 0.224, "200 K": 0.237, "250 K": 0.243, "300 K": 0.247, "400 K": 0.251, "500 K": 0.253, "600 K": 0.254}, "vibrational_entropy_at_300_k_j_per_k_and_mole_of_atoms": 46.3, "zero_point_energy_mev_per_atom": 21.7}, "vibrations": {"method": "Our sums over the same harmonic r²SCAN+rVV10 modes and Allen–Feldman diffusivities of our DFT code, with the cells pooled. A participation ratio is 1 where all atoms share a mode's energy equally.", "known_error": "They weren't checked against measurements. In four cells of various glasses, VASP's wavenumbers agreed within about 5 cm⁻¹ (root mean square). So small a cell describes the lowest band poorly, and overstates a localised mode's participation ratio.", "columns": ["per cent of the modes", "their mean diffusivity in mm²/s", "per cent of the conductivity at 300 K", "their mean participation ratio at Γ", "per cent of the infrared intensity at Γ, by the Born charges of cells 2, 3, 4, 5 and 6"], "by_wavenumber_per_cm": {"0 to 20": [3.9, 0.412, 15.3, 0.41, 0.8], "20 to 40": [11.7, 0.261, 29.2, 0.47, 3.0], "40 to 60": [13.8, 0.176, 23.2, 0.46, 5.5], "60 to 80": [12.9, 0.127, 15.4, 0.43, 7.5], "80 to 100": [10.7, 0.082, 8.3, 0.35, 7.7], "100 to 120": [6.5, 0.044, 2.7, 0.22, 5.9], "120 to 140": [4.7, 0.022, 1.0, 0.13, 7.2], "140 to 160": [4.3, 0.017, 0.7, 0.08, 8.9], "160 to 180": [5.3, 0.017, 0.8, 0.08, 8.8], "180 to 200": [5.9, 0.019, 1.0, 0.09, 11.8], "200 to 220": [6.2, 0.019, 1.0, 0.11, 14.7], "220 to 240": [5.9, 0.016, 0.8, 0.11, 8.9], "240 to 260": [5.4, 0.01, 0.5, 0.09, 6.7], "260 to 280": [2.6, 0.007, 0.1, 0.07, 2.7], "280 to 300": [0.1, 0.0, 0.0, 0.03, 0.0]}}, "dielectric_response": {"method": "Perturbation theory in r²SCAN+rVV10 by our DFT code, on one shifted k-point, with the ions' part from the harmonic modes at Γ. One soft mode can dominate that part in a cell, so these are medians over cells 2, 3, 4, 5 and 6.", "known_error": "These weren't checked against measurements, and defect levels in a quenched cell's gap can inflate them. In 99 chalcogenide cells the electronic constant was a median 6% above that of a method in VASP, and the static one 9%. In cells 2, 3, 4, 5 and 6, the program warned that the k-points may be too few for this response.", "electronic_dielectric_constant": 12.5, "static_dielectric_constant": 23.3, "mean_born_charges_e": {"As": 1.75, "Se": -1.43, "Te": 0.07}}, "run_times": ["r²SCAN+rVV10 relaxation, perturbation theory and Allen–Feldman sums in our DFT code (100 atoms): 1,131 s on 16 vCPUs (AMD EPYC).", "r²SCAN+rVV10 relaxation, perturbation theory with a field and Allen–Feldman sums in our DFT code, 5 runs (100 atoms): 1,252 to 2,993 s each on 16 vCPUs (AMD EPYC)."]}